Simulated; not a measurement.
{"formula": "CaB3O3(OH)5·4H2O", "space_group": "P2_1/c", "property": "the elastic constants, and the bulk, shear and Young's moduli, in a hybrid", "method": {"name": "small strains in a hybrid, starting from the crystal as relaxed in r²SCAN0", "program": "dft", "run_in": "r²SCAN0", "as_run": ["The DFT code strained the relaxed crystal in r²SCAN0. Its stresses are corrected for a coarse k-mesh by runs of r²SCAN."], "in_general": "The crystal is strained slightly along each independent direction, in the hybrid that relaxed it and its own magnetic order. Each cell's atoms are relaxed on a coarse k-mesh, and r²SCAN's change of stress on a fine one corrects for that, except in a magnetic or correlated insulator, or where a strain nearly closes r²SCAN's gap. The moduli are Hill's means at 0 K. The DFT code relaxes the crystal and each strained cell's atoms, and gives the stresses. Our own scripts combine them and fit the constants."}, "notes": ["The DFT code strained the relaxed crystal in r²SCAN0. Its stresses are corrected for a coarse k-mesh by runs of r²SCAN."], "caution": "Some of these results are doubtful; see the notes after them.", "structure": {"cell": {"a": 8.315, "b": 12.025, "c": 10.536, "beta": 114.04}, "sites": [["Ca", "4e", 0.1546, 0.1316, 0.0331], ["H", "4e", 0.0176, 0.705, 0.7833], ["H", "4e", 0.1877, 0.7404, 0.0163], ["H", "4e", 0.2224, -0.0292, 0.449], ["H", "4e", 0.1724, 0.1196, 0.5891], ["H", "4e", 0.2982, 0.0905, 0.3221], ["H", "4e", 0.331, 0.5981, 0.6394], ["H", "4e", 0.3347, 0.6111, 0.8303], ["H", "4e", 0.3552, 0.1634, 0.6022], ["H", "4e", 0.389, 0.0969, 0.8928], ["H", "4e", 0.3524, 0.736, 0.8086], ["H", "4e", 0.3509, 0.2158, 0.3342], ["H", "4e", 0.4266, 0.6195, 0.1691], ["H", "4e", 0.4883, 0.6458, 0.4709], ["B", "4e", 0.0167, 0.5365, 0.7578], ["B", "4e", 0.1765, 0.6026, 0.4299], ["B", "4e", 0.2218, 0.5695, 0.2129], ["O", "4e", -0.0135, 0.6513, 0.7095], ["O", "4e", 0.0255, 0.5307, 0.3658], ["O", "4e", 0.0947, 0.0081, 0.6686], ["O", "4e", 0.1055, 0.7087, 0.4526], ["O", "4e", 0.202, 0.519, 0.853], ["O", "4e", 0.2297, 0.1777, 0.5593], ["O", "4e", 0.2719, 0.6209, 0.3384], ["O", "4e", 0.3045, 0.5944, 0.1268], ["O", "4e", 0.2969, 0.5508, 0.5586], ["O", "4e", 0.3492, 0.1486, 0.2833], ["O", "4e", 0.396, 0.1567, 0.9548], ["O", "4e", 0.4068, 0.6656, 0.8068]], "relaxed_in": "r²SCAN0", "starting_structure": "one from the Crystallography Open Database (Clark, Acta Crystallographica, 1959, doi:10.1107/S0365110X59000457), to which we added H by geometry"}, "values": {"bulk_modulus_in_GPa": null, "shear_modulus_in_GPa": null, "Young's_modulus_in_GPa": null}, "notes_on_the_results": {"notes": ["Stiffness: a strain of about 1% moves atoms by up to 0.96 Å, too far for the stresses to be taken as linear in it, so there are no reliable elastic constants. The crystal is very soft along that motion, or unstable. Atoms of the site H13 move furthest, one of them roughly along [012], under the strain ε₂ = +1%, ε₄ = −1.5% (x along a and y in the plane of a and b).", "A linear fit to the stresses all the same gives, in GPa, C₁₁ = 55.9, C₁₂ = 20.5, C₁₃ = 21.0, C₂₂ = 47.3, C₂₃ = 23.3, C₃₃ = 48.9, C₄₄ = 15.7, C₅₅ = 9.2, C₆₆ = 13.7, C₁₅ = 1.6, C₂₅ = 0.8, C₃₅ = −8.3, C₄₆ = 1.2 (atoms relaxed under strains of about 1%, x along a and y in the plane of a and b). Hill's mean of those gives a bulk modulus of 30.9 GPa and a shear modulus of 12.3 GPa. These numbers may be far off, and don't count as results."]}, "run_times": {"this_calculation": ["r²SCAN relaxation in a fixed cell for the elastic constants, 9 runs (116 atoms, 20 k-points): from 79 s (8 steps) to 3.6 min (9 steps) on 16 vCPUs, summing to 19 min.", "r²SCAN0 relaxation in a fixed cell for the elastic constants, 8 runs (116 atoms, 3 k-points): from 37 s (5 steps) to 7.3 min (7 steps) on 16 vCPUs, summing to 16 min.", "r²SCAN single point for the elastic constants, 4 runs (116 atoms, 3 k-points): 13 to 14 s each on 4 vCPUs (AMD EPYC), summing to 55 s.", "r²SCAN single point for the elastic constants, 12 runs (116 atoms): from 7 s (3 k-points) to 50 s (20 k-points) on 16 vCPUs, summing to 3.6 min.", "Together these used 11 vCPU-hours."]}}